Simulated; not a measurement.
{"formula": "In", "space_group": "I4/mmm", "property": "a first look at the mean thermal expansion and, from orthorhombic up, each axis's", "method": {"name": "quasi-harmonic phonons in a learned potential, starting from the crystal as relaxed in r²SCAN", "program": "the learned potential PET-OMat", "settings": {"potential": "PET-OMat"}, "in_general": "The potential, not DFT, relaxes the crystal, whose phonons are calculated with it pulled and pushed. Grüneisen's relation gives the expansion, at the volume of 0 K. A potential's phonons can change erratically with strain. Which axis expands most is often wrong. The potential gives the forces and stresses. Our own scripts relax the crystal and take its compliance and force constants by finite differences, phonopy interpolates those, and the scripts sum over the modes."}, "values": {"mean_linear_thermal_expansion_at_300_K_by_a_learned_potential_in_10⁻⁶/K": null, "mean_linear_thermal_expansion_from_300_to_1000_K_by_a_learned_potential_in_10⁻⁶/K": null, "mean_Grüneisen_parameter_at_300_K_by_a_learned_potential": null, "thermal_pressure_coefficient_at_300_K_by_a_learned_potential_in_MPa/K": null, "Reuss_bulk_modulus_at_300_K_by_a_learned_potential_in_GPa": null, "heat_capacity_at_constant_pressure_at_300_K_by_a_learned_potential_in_J/(K·mol_of_atoms)": null, "thermal_expansion_along_a_at_300_K_by_a_learned_potential_in_10⁻⁶/K": null, "thermal_expansion_along_b_at_300_K_by_a_learned_potential_in_10⁻⁶/K": null, "thermal_expansion_along_c_at_300_K_by_a_learned_potential_in_10⁻⁶/K": null}, "structure": {"cell": {"a": 3.286, "c": 4.871}, "sites": [["In", "2a", 0, 0, 0]], "relaxed_in": "r²SCAN", "starting_structure": "a measured one from the Crystallography Open Database"}, "notes_on_the_results": {"notes": ["Thermal expansion, quasi-harmonic to first order, in the learned potential PET-OMat, which learned PBE: not settled, since on a structure that the potential relaxed and DFT didn't, the crystal's phonons, averaged over its pulls and pushes, have an imaginary mode of 20i cm⁻¹ at q = (0.48, 0.02, 0.44). It may be unstable, or turn so under a slight strain, but a potential can also invent such a mode. Here q is in the reciprocal axes of the conventional cell."]}, "run_times": {"this_calculation": ["The learned potential PET-OMat, relaxation (1 atom): 8 s on 4 vCPUs (AMD EPYC).", "The learned potential PET-OMat, relaxation, and quasi-harmonic phonons in supercells (1-atom unit cell): 20 s on 4 vCPUs (AMD EPYC).", "Together these used 1.9 vCPU-minutes."]}}